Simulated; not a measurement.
{"material": "amorphous Ta₂O₅", "defect": "Mg in place of Ta", "method": "These results are calculated by density functional theory, in the hybrid HSE06 unless a key names another functional. The film is modelled by 6 periodic cells, with no surface, which were chosen from 8 for a low energy and a wide gap. First the learned potential PET-MAD-S 1.6 quenched them from the melt at about 70 K/ps, with springs to keep hot anions from pairing. r²SCAN then aged each by keeping whichever of over 100 local disturbances lowered it, and r²SCAN+rVV10 relaxed it to zero stress. Plain r²SCAN then relaxed its atoms once more. Each site is a random Ta atom of a cell. The film only relaxes about the defect, and isn't melted or annealed with it, so an impurity that was there during growth may be bonded otherwise. Our plane-wave PAW DFT code relaxed each charge at fixed volume and spin, first in r²SCAN (500 eV) from distorted starts and from the neighbouring charges' structures, and then in HSE06 (450 eV) from the best of those, at Γ. Spin–orbit coupling and zero-point motion are left out. Charged cells have Kumagai and Oba's correction, and vertical levels that of Gake et al., both in our own code, with the film's dielectric constants from perturbation theory in r²SCAN, at Γ in one to three of its cells.", "known_error": "In our tests, mostly on vacancies, H and main-group guests in oxides and nitrides, a site's thermodynamic level in HSE06 moved by 0.05 eV in VASP at the same structures (root mean square), by 0.2 in a cell four times as large, and by 0.2 with 60% more starts, which moved a mean of six sites by 0.1. Most hardly moved, and a few by 1 eV or more. Those starts moved HSE06's vertical levels by 0.4 eV, and formation energies in both HSE06 and r²SCAN by 0.2, apart from two sites in Si₃N₄. Where we compared them, HSE06's gaps of such cells lay from about 1.5 eV under measured ones (SiO₂ and AlN) to about 1 over (Nb₂O₅), so whether a level near an edge is in a real film's gap isn't settled.", "check_against_measurements": "In HSE06, eleven vertical levels in amorphous oxides were 0.9 eV from measured absorption, photoemission and detrapping energies (root mean square), which misses our bar of 0.6, though an absorption also has the attraction that these leave out. The error in a change was 1.2 eV, against 2.1 for predicting none. HSE06's thermodynamic levels in two silicate glasses failed against redox potentials in melts: under 80% of pairs were in order, and changes were worse than predicting none. A melt compensates each charge and these cells don't, and the errors follow the defect's charge, by about 1 eV for each unit.", "definitions": "A level is the Fermi level at which two relaxed charges are equal in energy, whatever barrier lies between them. A vertical level keeps the atoms of its first charge, and has no attraction between electron and hole. Each method's edges are its own highest filled and lowest empty levels of the same cell with nothing added. They can be tail states, and they and the film's own traps can lie on the miscoordinated atoms that a fast quench leaves. U is the level at which a charge gains an electron less that at which it loses one. It is given only at sites where every carrier is on or beside the defect, and the spin on the Mg changes in both steps with no bond between anions made or broken, so its mean needn't be the difference of the mean levels. A carrier counts as spread if under about half of it lies in a sphere of 15 atoms' volume. So small a cell can't hold a shallow, hydrogen-like state. A state with no unpaired electron is spin-restricted. Each method has its own state of each charge, which is the lowest that it found, except that one with a spread carrier has to be 0.7 eV lower to count, and one with a carrier trapped elsewhere 0.5 eV. Charges that weren't tried can be lower, as the film itself can trap further carriers. A bond is any contact within 0.45 Å of the covalent radii's sum that no third atom bridges at over 80°. Formation energies have the Fermi level at the method's own valence edge, and exchange atoms with hcp Mg and bcc Ta. They leave out what the glass itself gained, where undoing the defect shows a gain. If the Mg held all the change, its formal valence would be the charge plus 5. An atom's spin or share is that in its Voronoi cell.", "charges_tried": ["−1", "−2", "−3"], "site": "3 of 6", "place_angstrom": [5.81, 4.73, 10.26], "bonds_of_the_Ta_that_was_there_in_r2scan": "O at 1.84, O at 2.03, O at 2.04, O at 2.08, O at 2.12, O at 2.13, O at 2.14 Å", "the_host_cells_atoms_by_number_of_bonds_in_r2scan": {"O": {"2": 53, "3": 22}, "Ta": {"5": 11, "6": 16, "7": 3}}, "structure_before_relaxing_made_from_the_r2scan_host": {"lattice_angstrom": [[11.624, -0.407, 0.183], [-0.397, 11.579, -0.076], [0.184, -0.077, 10.814]], "positions_angstrom": {"O1": [2.91, 5.74, 5.23], "O2": [9.47, 3.87, 9.41], "O3": [9.46, 6.57, 5.04], "O4": [4.05, 11.35, 11.11], "O5": [1.87, 8.79, 4.01], "O6": [4.8, 4.68, 3.79], "O7": [8.58, 9.22, 6.25], "O8": [9.9, 10.97, 2.96], "O9": [0.18, 5.49, 5.6], "O10": [2.19, 9.93, 1.69], "O11": [-0.23, 8.32, 6.18], "O12": [9.39, 3.57, 1.46], "O13": [-0.16, 4.14, 3.32], "O14": [2.23, 11.22, 5.72], "O15": [3.24, 1.93, 1.43], "O16": [4.48, 6.99, 6.96], "O17": [4.44, 8.81, 9.88], "O18": [5.48, 8.97, 5.09], "O19": [1.56, 3.87, 1.14], "O20": [4.92, 6.21, 9.63], "O21": [5.24, 0.93, 8.6], "O22": [9.74, 9.31, 0.92], "O23": [8.48, 1.84, 3.33], "O24": [10.16, 2.31, 7.24], "O25": [7.59, 8.34, 3.46], "O26": [4.18, 1.59, 3.75], "O27": [10.09, -0.37, 7.92], "O28": [4.41, 3.44, 9.27], "O29": [1.49, 6.33, 2.96], "O30": [11.2, 1.51, 1.53], "O31": [-0.09, 6.08, 8.19], "O32": [5.13, 4.33, 6.66], "O33": [-0.27, 8.4, 2.58], "O34": [5.94, 2.55, 2.35], "O35": [7.23, 10.84, 2.43], "O36": [6.73, 3.68, 8.77], "O37": [1.76, 13.21, -1.05], "O38": [2.32, 7.27, 9.05], "O39": [6.88, 7.98, 7.79], "O40": [6.9, 8.16, 10.64], "O41": [7.65, 4.67, 3.51], "O42": [7.25, 4.02, 0.59], "O43": [9.58, 0.05, 10.85], "O44": [4.47, 10.83, 3.06], "O45": [11.07, 4.9, 0.4], "O46": [9.02, 6.4, 2.07], "O47": [0.69, 7.58, 11.17], "O48": [9.08, 4.74, 6.98], "O49": [2.39, 8.75, 6.8], "O50": [6.99, 10.84, 4.9], "O51": [8.37, 1.56, 9.04], "O52": [4.29, 4.05, 0.85], "O53": [3.9, 2.04, 6.41], "O54": [9.53, 7.35, 7.84], "O55": [-0.35, 10.74, 5.89], "O56": [5.95, 5.96, 11.87], "O57": [0.88, 0.93, 7.91], "O58": [3.18, -1.08, 8.9], "O59": [7.08, 11.04, 7.51], "O60": [3.07, 7.34, 1.13], "O61": [5.25, 8.53, 2.11], "O62": [0.72, -0.31, 0.19], "O63": [7.61, 5.75, 9.79], "O64": [0.04, 9.92, 8.49], "O65": [0.96, 2.04, 5.49], "O66": [4.92, 9.73, 7.63], "O67": [6.52, 6.42, 5.03], "O68": [2.02, 0.41, 3.39], "O69": [6.92, -0.78, 10.13], "O70": [1.96, 4.55, 9.61], "O71": [7.03, 2.34, 6.74], "O72": [9.84, 0.5, 5.37], "O73": [8.9, 9.35, 9.11], "O74": [9.72, 6.78, 10.38], "O75": [2.49, 3.43, 3.85], "Ta76": [10.29, 7.63, 1.27], "Ta77": [10.3, 11.22, 1.13], "Ta78": [0.98, 6.12, 9.67], "Ta79": [8.75, 0.09, 3.91], "Ta80": [4.82, 5.68, 5.52], "Ta81": [10.14, 9.24, 7.38], "Ta82": [10.43, 6.03, 6.7], "Ta83": [1.26, 9.54, 5.57], "Ta84": [11.37, 3.35, 1.74], "Ta85": [1.44, 5.05, 4.26], "Ta86": [9.15, 4.9, 10.83], "Ta87": [5.32, 2.56, 7.62], "Ta88": [5.12, -0.74, 9.55], "Ta89": [1.64, 8.18, 2.1], "Ta90": [2.95, 3.08, 10.59], "Ta91": [7.98, 7.63, 9.27], "Ta92": [4.91, 7.6, 0.51], "Ta93": [6.03, 9.7, 3.36], "Ta94": [8.53, -0.27, 9.2], "Ta95": [7.65, 3.27, 2.39], "Ta96": [1.54, -0.26, 9.19], "Ta97": [6.67, 9.5, 6.53], "Ta98": [4.18, 3.25, 2.73], "Ta99": [2.67, 1.37, 5.02], "Ta100": [3.47, 0.06, 2.2], "Ta101": [11.16, 0.83, 6.7], "Ta102": [8.04, 6.6, 3.88], "Ta103": [8.47, 3.08, 7.84], "Ta104": [3.69, 8.22, 8.07], "Mg105": [5.81, 4.73, 10.26]}}, "gap_in_hse06_ev": 4.79, "gap_in_r2scan_ev": 3.71, "levels": [{"charges": "−1/−2", "above_valence_edge_in_hse06_ev": 2.47, "below_conduction_edge_in_hse06_ev": 2.32, "above_valence_edge_in_r2scan_ev": 1.52, "notes_on_hse06": ["Here the spin changes on the atoms beside the Mg, and hardly on the Mg itself."]}, {"charges": "−2/−3", "above_valence_edge_in_hse06_ev": 1.53, "below_conduction_edge_in_hse06_ev": 3.26, "above_valence_edge_in_r2scan_ev": 0.91, "notes_on_hse06": ["Here the spin changes on the atoms beside the Mg, and hardly on the Mg itself."]}, {"charges": "−1/−3", "above_valence_edge_in_hse06_ev": 2.0, "below_conduction_edge_in_hse06_ev": 2.79, "above_valence_edge_in_r2scan_ev": 1.21}], "vertical_levels": [{"from_charge": "−2", "to_charge": "−3", "above_valence_edge_in_hse06_ev": 3.21, "below_conduction_edge_in_hse06_ev": 1.58}, {"from_charge": "−3", "to_charge": "−2", "above_valence_edge_in_hse06_ev": 0.27, "below_conduction_edge_in_hse06_ev": 4.53}], "states_in_hse06": [{"charge": "−1", "unpaired_electrons": 0, "carriers": "on or beside the defect", "lowest_of_the_charges_tried_at_fermi_levels": "below 2.00 eV", "formation_energy_in_r2scan_ev": 7.09, "correction_included_in_hse06_ev": 0.21, "bonds_of_the_added_Mg": "O at 1.96, O at 2.08, O at 2.11, O at 2.15, O at 2.18, O at 2.28 Å", "new_bonds_between_anions": ["O52–O56 at 1.42 Å"], "other_minima": [{"uncorrected_energy_over_this_in_hse06_ev": 0.12, "unpaired_electrons": 0}], "unpaired_electrons_tried_in_either_method": [0, 2], "starts": {"HSE06": 3, "r²SCAN": 22}, "largest_force_ev_per_angstrom": 0.017, "relaxed_positions_of_atoms_that_moved_over_0.15_angstrom": {"O1": [2.97, 5.79, 5.09], "O2": [9.49, 3.72, 9.34], "O15": [3.42, 2.15, 1.33], "O17": [4.28, 8.95, 10.13], "O20": [4.77, 6.63, 9.43], "O23": [8.3, 1.85, 3.22], "O29": [1.34, 6.42, 3.0], "O33": [-0.25, 8.7, 2.58], "O34": [5.93, 2.75, 2.12], "O36": [6.8, 3.6, 8.59], "O37": [1.61, 13.36, -1.03], "O38": [2.2, 7.43, 9.09], "O40": [6.81, 7.82, 10.75], "O42": [7.31, 4.41, 0.63], "O46": [9.16, 6.49, 2.27], "O49": [2.51, 8.75, 6.94], "O51": [8.35, 1.49, 8.91], "O52": [3.94, 4.63, 1.16], "O56": [5.16, 5.48, 11.69], "O58": [3.16, -0.78, 8.9], "O61": [5.28, 8.34, 2.12], "O63": [7.81, 5.72, 9.44], "O66": [4.92, 9.61, 7.82], "O67": [6.61, 6.39, 5.15], "O68": [2.11, 0.57, 3.28], "O70": [2.06, 4.71, 9.66], "O71": [7.02, 2.29, 6.59], "Ta83": [1.37, 9.48, 5.74], "Ta86": [9.19, 4.86, 10.67], "Ta89": [1.6, 8.3, 2.24], "Ta92": [4.69, 7.58, 0.44], "Ta95": [7.65, 3.41, 2.3], "Ta102": [8.13, 6.6, 4.01], "Ta104": [3.86, 8.0, 8.29], "Mg105": [5.96, 4.85, 9.85]}}, {"charge": "−2", "unpaired_electrons": 1, "carriers": "on or beside the defect", "formation_energy_in_r2scan_ev": 8.61, "correction_included_in_hse06_ev": 0.51, "bonds_of_the_added_Mg": "O at 2.02, O at 2.08, O at 2.11, O at 2.18, O at 2.25, O at 2.28, O at 2.42 Å", "atoms_with_most_spin": [{"atom": "O56", "spin": 0.82, "from_the_added_atom_angstrom": 2.1, "bonds": "Ta at 1.97, Mg at 2.08 Å"}], "other_minima": [{"uncorrected_energy_over_this_in_hse06_ev": 0.14, "unpaired_electrons": 1}, {"uncorrected_energy_over_this_in_hse06_ev": 0.67, "unpaired_electrons": 1}], "unpaired_electrons_tried_in_either_method": [1], "starts": {"HSE06": 5, "r²SCAN": 14}, "largest_force_ev_per_angstrom": 0.037, "relaxed_positions_of_atoms_that_moved_over_0.15_angstrom": {"O5": [1.92, 8.73, 4.14], "O17": [4.22, 8.99, 10.08], "O20": [4.73, 6.63, 9.51], "O33": [-0.24, 8.58, 2.6], "O37": [1.62, 13.33, -0.96], "O38": [2.19, 7.38, 9.07], "O46": [9.1, 6.48, 2.21], "O49": [2.51, 8.74, 6.95], "O52": [4.12, 4.25, 0.98], "O56": [5.81, 5.92, 11.8], "O58": [3.17, -0.74, 8.85], "O63": [7.72, 5.74, 9.65], "O66": [4.96, 9.57, 7.83], "O70": [2.04, 4.68, 9.65], "Ta83": [1.38, 9.47, 5.75], "Ta89": [1.63, 8.25, 2.24], "Ta92": [4.76, 7.7, 0.47], "Ta96": [1.51, -0.11, 9.23], "Ta104": [3.87, 7.96, 8.3], "Mg105": [5.91, 4.76, 10.08]}}, {"charge": "−3", "unpaired_electrons": 0, "lowest_of_the_charges_tried_at_fermi_levels": "above 2.00 eV", "formation_energy_in_r2scan_ev": 9.52, "correction_included_in_hse06_ev": 0.94, "bonds_of_the_added_Mg": "O at 2.04, O at 2.08, O at 2.11, O at 2.13, O at 2.29, O at 2.29, O at 2.44 Å", "unpaired_electrons_tried_in_either_method": [0], "starts": {"HSE06": 3, "r²SCAN": 11}, "largest_force_ev_per_angstrom": 0.034, "relaxed_positions_of_atoms_that_moved_over_0.15_angstrom": {"O5": [1.96, 8.71, 4.12], "O17": [4.24, 8.97, 10.03], "O20": [4.76, 6.6, 9.49], "O28": [4.28, 3.31, 9.13], "O37": [1.57, 13.29, -0.93], "O49": [2.53, 8.72, 6.94], "O58": [3.18, -0.73, 8.84], "O66": [4.99, 9.55, 7.79], "Ta83": [1.41, 9.45, 5.73], "Ta104": [3.91, 7.92, 8.32]}}]}